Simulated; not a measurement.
{"material": "amorphous SiO₂/largely crystalline HfO₂ with an oxide layer of 75% Sc and 25% Mo", "family": "dipole layers between amorphous silica and largely crystalline hafnia", "design": {"dopant": "Sc", "codopant": "Mo", "share": 25}, "added_cations_1e14_per_cm2": {"Mo": 1.81, "Sc": 5.44}, "method": "Learned potentials made this structure. NEP89 quenched the two films, and PET-MAD relaxed them, and then, with every mass set to 25 u, melted the middle of the stack at 5000 K, held it at 3200 K for 4.5 ps, cooled it to 1400 K in 9 ps and then to 100 K, and relaxed it. r²SCAN at 500 eV (PAW, Γ point, dipole correction) then relaxed it for up to 12 steps, towards 0.12 eV/Å. Atoms tagged 0 stayed where the potentials put them, and those tagged 2 moved as one body. The undoped stacks' and crystalline oxides' values were calculated beforehand in the DFT code, with the same PAW files. A threshold shift is the vacuum step of a blank, which is the same stack with a layer of HfO₂, less this stack's.", "check_against_measurements": "This method missed its check: for six elements, differences between mean shifts were 0.32 V off, where 0.25 was allowed and predicting no change gives 0.44. That supports a large change's direction, and not its size. The other quantities are unchecked. No measured shift was compared for Mo. Measured with Sc alone, in other stacks: −0.05 V for a whole film of its oxide, with fixed charge taken out (Adachi et al., ECS Transactions 11(4), 157, 2007).", "limits": "There is no silicon channel, gate metal or fixed charge, and the layer was put at the interface by hand. The potentials have no explicit long-range electrostatics. PET-MAD's energies favour large dipoles more than r²SCAN's do, so it probably exaggerates differences between layers. The slab's free faces can set its gap. The melt's height is fixed by an assumed volume for each oxide, which the added thickness mostly repeats.", "note": "This is one small glass. Its step scatters from glass to glass by 0.6 to 1.2 V, depending on the layer, so only the mean of many is a prediction. A state's shares are as the DFT code divides it among the atoms, and another division would give other shares.", "zero_of_the_shifts": "The blank only adds HfO₂ to HfO₂, which should shift nothing, yet its vacuum step lies 0.26 ± 0.05 V from that of the stack with no layer, for an unknown cause. So the zero of these shifts is unsure by about that much, and those from the blank were mostly more negative than the measured ones. This layer's mean shift is negative from the blank and positive from the stack with no layer, so the calculation doesn't show which way it moves a threshold.", "threshold_shift_of_all_cells_V": {"mean": -0.052, "standard_error": 0.078, "cells": 125, "mean_from_the_stack_with_no_layer": 0.204}, "r2SCAN": {"vacuum_step_hafnia_less_silica_eV": -1.331, "slab_gap_eV": 3.19, "highest_filled_state_shares": {"O": 0.95, "Si": 0.0, "Hf": 0.05, "Mo": 0.0, "Sc": 0.0}, "lowest_empty_state_shares": {"O": 0.41, "Si": 0.0, "Hf": 0.04, "Mo": 0.52, "Sc": 0.03}, "threshold_shift_V": -0.239, "largest_force_left_eV_per_angstrom": 0.109, "dopants": {"Mo": {"effective_coordination_number": 3.83, "oxygen_bond_angstrom": 1.77, "share_of_its_oxygens_on_Si": 0.12, "share_of_its_oxygens_on_Hf": 0.38}, "Sc": {"effective_coordination_number": 4.55, "oxygen_bond_angstrom": 2.048, "share_of_its_oxygens_on_Si": 0.27, "share_of_its_oxygens_on_Hf": 0.59}}, "Si_O_Si_bridges": 45, "oxygens_on_one_Si": 6, "O_O_bonds": 0}, "structure_from_the_learned_potentials": {"cell_angstrom": [10.5, 10.5, 29.0], "elements": "O Si Si O O Si Si O O Si O O O O O O Si Si O O O O O Si O O O O O Si O O Si Si Si O O O O O Si O Si O O Si O Si O O O O O O Si Si Si O Si O Si O O O O O Si Si Si O O O O O O O Hf O O Hf Hf O Hf O Hf O O Hf O O O Hf O O Hf O Hf O O Hf O O O O Hf O O O Hf Hf O O O Hf O Hf O Hf O O O Hf O Hf O Hf O O O Hf O O Hf O O Hf O Hf O O O Hf O O O Mo Sc O Sc O Sc O O O O Sc O O Sc O O O O O O Sc Mo", "tags": "01110110100100100000110011110000010110001101001101000110001101001101100012212112121121211212222111121122221221122221211121122112121112212211212211111111111111111111111", "positions_angstrom": [[3.617, 1.126, 7.272], [1.194, 5.262, 11.786], [8.074, 0.744, 11.821], [8.082, 0.854, 10.177], [2.63, 7.328, 5.445], [6.922, 5.712, 11.538], [2.813, 2.597, 11.33], [6.095, 4.151, 5.682], [9.239, 5.819, 19.266], [1.507, 3.139, 6.068], [9.418, 0.23, 5.899], [1.899, 8.312, 9.826], [2.141, 4.634, 5.829], [0.182, 6.115, 5.891], [6.098, 2.914, 10.055], [10.441, 2.784, 5.735], [6.279, 2.517, 5.872], [1.749, 6.162, 6.221], [7.219, 9.412, 6.75], [8.988, 1.961, 7.822], [5.599, 8.612, 13.954], [0.971, 6.173, 16.055], [2.459, 2.173, 5.171], [8.832, 9.543, 6.851], [6.298, 4.339, 12.233], [4.717, 8.258, 11.234], [9.926, 7.662, 10.695], [1.592, 6.935, 11.964], [9.32, 8.074, 6.455], [2.61, 7.685, 8.54], [4.846, 8.746, 6.212], [6.202, 2.205, 7.471], [6.778, 5.261, 6.672], [0.442, 0.77, 11.502], [9.443, 6.507, 6.827], [0.141, 1.073, 9.913], [7.858, 9.786, 12.424], [1.699, 2.822, 7.662], [9.465, 6.393, 8.458], [7.808, 2.2, 5.42], [0.91, 8.196, 11.09], [5.872, 6.164, 10.419], [3.26, 8.761, 5.988], [0.272, 5.205, 10.466], [5.09, 1.649, 5.155], [9.194, 1.832, 6.197], [2.875, 1.892, 9.854], [4.432, 8.216, 12.872], [9.324, 9.931, 8.35], [8.287, 5.532, 10.72], [3.969, 6.852, 8.854], [2.619, 8.9, 7.466], [6.53, 4.688, 8.172], [7.317, 9.267, 15.791], [5.877, 2.846, 11.65], [3.077, 2.262, 8.299], [6.088, 8.315, 7.118], [6.265, 6.781, 6.628], [9.573, 6.209, 10.043], [2.354, 4.169, 11.436], [3.602, 1.123, 5.641], [4.313, 2.534, 11.971], [8.343, 5.433, 6.328], [1.749, 6.509, 7.828], [9.592, 1.207, 12.298], [4.198, 0.882, 14.75], [5.746, 3.326, 8.549], [9.255, 0.889, 9.06], [5.139, 7.464, 9.852], [5.972, 8.356, 8.75], [3.092, 10.142, 5.138], [4.138, 3.494, 8.399], [7.075, 6.649, 12.841], [0.219, 7.904, 21.838], [0.267, 9.656, 23.793], [3.646, 5.794, 16.508], [1.633, 9.654, 22.318], [4.462, 2.368, 19.318], [1.566, 0.664, 15.057], [6.882, 2.647, 22.337], [10.267, 7.604, 19.591], [5.471, 0.902, 21.848], [7.537, 6.24, 17.835], [1.478, 2.4, 20.224], [9.474, 4.398, 23.429], [1.181, 8.026, 17.999], [8.326, 9.651, 23.859], [9.79, 4.017, 18.118], [3.629, 4.76, 19.059], [7.993, 4.397, 22.05], [6.645, 4.471, 18.102], [6.882, 6.148, 22.336], [3.069, 9.652, 23.853], [8.328, 6.151, 23.858], [1.633, 2.653, 22.316], [9.488, 9.638, 19.418], [5.405, 8.112, 19.759], [6.711, 9.598, 20.278], [1.616, 8.444, 14.897], [6.885, 9.649, 22.332], [1.568, 9.675, 20.141], [6.59, 6.525, 15.962], [5.512, 2.647, 23.809], [5.466, 4.397, 21.85], [1.632, 6.154, 22.318], [2.748, 7.904, 22.034], [10.4, 3.194, 16.244], [7.997, 7.899, 22.045], [9.472, 7.9, 23.428], [5.555, 4.236, 19.677], [5.423, 3.879, 15.144], [5.468, 7.893, 21.85], [8.327, 2.647, 23.862], [9.474, 0.901, 23.427], [5.513, 6.146, 23.809], [2.705, 9.475, 18.436], [0.217, 4.402, 21.837], [5.891, 0.926, 19.668], [6.329, 6.25, 19.999], [1.692, 1.66, 12.056], [0.269, 2.653, 23.794], [2.657, 2.935, 18.751], [6.958, 0.673, 18.062], [4.215, 4.401, 23.431], [5.512, 9.65, 23.8], [2.281, 6.173, 18.202], [1.4, 6.468, 20.029], [2.75, 0.902, 22.032], [9.765, 1.998, 18.486], [4.215, 7.9, 23.431], [3.693, 7.613, 18.741], [6.492, 8.158, 18.033], [0.23, 0.739, 19.755], [2.746, 4.406, 22.035], [0.268, 6.151, 23.795], [8.136, 9.664, 17.631], [0.221, 0.907, 21.837], [4.217, 0.9, 23.429], [1.219, 4.392, 18.258], [6.791, 2.68, 20.26], [7.999, 0.9, 22.042], [0.002, 8.025, 16.042], [3.07, 2.652, 23.845], [3.07, 6.154, 23.85], [9.313, 7.492, 14.616], [3.012, 10.183, 14.817], [2.035, 6.57, 14.219], [9.09, 7.757, 17.69], [6.825, 5.189, 14.375], [8.877, 5.156, 16.769], [5.645, 8.29, 16.04], [3.134, 2.87, 16.726], [4.364, 10.002, 19.351], [3.317, 9.434, 13.124], [1.706, 0.841, 18.085], [7.709, 8.464, 13.82], [0.757, 9.667, 11.737], [8.402, 4.284, 14.159], [0.322, 1.319, 16.555], [0.633, 5.137, 13.291], [3.854, 6.837, 13.474], [9.842, 10.071, 16.549], [6.882, 1.765, 12.288], [3.638, 9.376, 16.44], [2.792, 4.366, 14.324], [9.993, 4.782, 15.031], [3.795, 4.19, 15.7]]}, "structure_after_r2SCAN": {"cell_angstrom": [10.5, 10.5, 29.0], "elements": "O Si Si O O Si Si O O Si O O O O O O Si Si O O O O O Si O O O O O Si O O Si Si Si O O O O O Si O Si O O Si O Si O O O O O O Si Si Si O Si O Si O O O O O Si Si Si O O O O O O O Hf O O Hf Hf O Hf O Hf O O Hf O O O Hf O O Hf O Hf O O Hf O O O O Hf O O O Hf Hf O O O Hf O Hf O Hf O O O Hf O Hf O Hf O O O Hf O O Hf O O Hf O Hf O O O Hf O O O Mo Sc O Sc O Sc O O O O Sc O O Sc O O O O O O Sc Mo", "tags": "01110110100100100000110011110000010110001101001101000110001101001101100012212112121121211212222111121122221221122221211121122112121112212211212211111111111111111111111", "positions_angstrom": [[3.617, 1.126, 7.272], [1.336, 5.238, 11.671], [8.098, 0.699, 11.785], [8.096, 0.867, 10.155], [2.63, 7.328, 5.445], [6.927, 5.616, 11.47], [2.848, 2.539, 11.28], [6.095, 4.151, 5.682], [9.301, 5.571, 18.952], [1.507, 3.139, 6.068], [9.418, 0.23, 5.899], [1.876, 8.352, 9.787], [2.141, 4.634, 5.829], [0.182, 6.115, 5.891], [6.131, 2.857, 10.024], [10.441, 2.784, 5.735], [6.279, 2.517, 5.872], [1.749, 6.162, 6.221], [7.219, 9.412, 6.75], [8.988, 1.961, 7.822], [5.599, 8.557, 13.828], [0.956, 5.952, 15.944], [2.459, 2.173, 5.171], [8.832, 9.543, 6.851], [6.277, 4.258, 12.166], [4.787, 8.222, 11.158], [9.946, 7.594, 10.721], [1.689, 6.89, 11.84], [9.32, 8.074, 6.455], [2.61, 7.685, 8.54], [4.846, 8.746, 6.212], [6.202, 2.205, 7.471], [6.778, 5.261, 6.672], [0.458, 0.736, 11.479], [9.443, 6.507, 6.827], [0.161, 1.056, 9.896], [7.889, 9.716, 12.317], [1.699, 2.822, 7.662], [9.465, 6.393, 8.458], [7.808, 2.2, 5.42], [0.932, 8.163, 11.073], [5.895, 6.098, 10.349], [3.26, 8.761, 5.988], [0.304, 5.146, 10.435], [5.09, 1.649, 5.155], [9.194, 1.832, 6.197], [2.899, 1.805, 9.823], [4.473, 8.078, 12.755], [9.324, 9.931, 8.35], [8.31, 5.449, 10.681], [3.969, 6.852, 8.854], [2.619, 8.9, 7.466], [6.53, 4.688, 8.172], [7.378, 9.037, 15.588], [5.892, 2.75, 11.608], [3.077, 2.262, 8.299], [6.088, 8.315, 7.118], [6.265, 6.781, 6.628], [9.599, 6.153, 10.035], [2.457, 4.129, 11.25], [3.602, 1.123, 5.641], [4.341, 2.409, 11.913], [8.343, 5.433, 6.328], [1.749, 6.509, 7.828], [9.607, 1.16, 12.282], [4.2, 0.816, 14.469], [5.746, 3.326, 8.549], [9.27, 0.89, 9.049], [5.174, 7.413, 9.806], [5.972, 8.356, 8.75], [3.092, 10.142, 5.138], [4.138, 3.494, 8.399], [7.051, 6.542, 12.776], [0.239, 7.624, 21.51], [0.288, 9.375, 23.465], [3.504, 5.475, 15.975], [1.654, 9.373, 21.99], [4.478, 2.12, 18.977], [1.57, 0.436, 14.784], [6.902, 2.366, 22.009], [10.319, 7.363, 19.306], [5.491, 0.621, 21.52], [7.571, 6.028, 17.586], [1.526, 2.125, 19.909], [9.494, 4.117, 23.101], [1.198, 7.81, 17.739], [8.346, 9.371, 23.53], [9.745, 3.779, 17.772], [3.7, 4.502, 18.6], [8.014, 4.116, 21.722], [6.879, 4.15, 17.894], [6.902, 5.867, 22.008], [3.089, 9.371, 23.525], [8.348, 5.87, 23.53], [1.653, 2.372, 21.988], [9.514, 9.399, 19.153], [5.387, 7.854, 19.446], [6.729, 9.33, 19.95], [1.757, 8.19, 14.823], [6.906, 9.368, 22.004], [1.581, 9.405, 19.838], [6.528, 6.312, 15.788], [5.532, 2.366, 23.481], [5.487, 4.116, 21.522], [1.652, 5.873, 21.99], [2.768, 7.623, 21.706], [10.385, 2.986, 15.934], [8.017, 7.618, 21.717], [9.492, 7.619, 23.1], [5.607, 3.954, 19.338], [5.566, 3.579, 15.027], [5.488, 7.612, 21.522], [8.347, 2.366, 23.534], [9.494, 0.62, 23.099], [5.533, 5.865, 23.481], [2.722, 9.217, 18.13], [0.237, 4.122, 21.509], [5.869, 0.66, 19.358], [6.326, 5.985, 19.652], [1.702, 1.643, 12.024], [0.29, 2.372, 23.466], [2.669, 2.692, 18.417], [6.929, 0.441, 17.749], [4.235, 4.12, 23.103], [5.532, 9.369, 23.472], [2.26, 5.894, 17.836], [1.453, 6.204, 19.697], [2.771, 0.621, 21.704], [9.793, 1.753, 18.17], [4.236, 7.619, 23.103], [3.74, 7.348, 18.294], [6.538, 7.951, 17.789], [0.278, 0.493, 19.436], [2.767, 4.125, 21.706], [0.288, 5.87, 23.467], [8.162, 9.451, 17.436], [0.242, 0.626, 21.508], [4.237, 0.619, 23.101], [1.198, 4.112, 17.989], [6.799, 2.385, 19.95], [8.019, 0.619, 21.714], [0.021, 7.861, 15.81], [3.09, 2.372, 23.517], [3.09, 5.874, 23.522], [9.377, 7.324, 14.36], [3.082, 10.059, 14.595], [2.256, 6.334, 14.265], [9.112, 7.523, 17.43], [6.906, 4.976, 14.254], [8.851, 4.968, 16.413], [5.666, 8.12, 15.859], [3.074, 2.539, 16.407], [4.344, 9.71, 19.127], [3.299, 9.247, 12.947], [1.716, 0.57, 17.779], [7.747, 8.327, 13.654], [0.756, 9.633, 11.728], [8.514, 4.216, 13.758], [0.328, 1.106, 16.268], [0.893, 5.042, 13.213], [3.97, 6.658, 13.31], [9.867, 9.85, 16.308], [6.9, 1.696, 12.28], [3.745, 9.301, 16.21], [3.022, 3.809, 13.887], [10.048, 4.62, 14.75], [3.854, 3.783, 15.36]]}, "run_times": ["melt and quench of 2 cells with the learned potential PET-MAD, 64 runs (167 atoms): 2,486 to 5,265 s each on 4 vCPUs (AMD EPYC, Intel Xeon).", "r²SCAN relaxation, 127 runs (167 atoms): 100 to 968 s each on 16 vCPUs (AMD EPYC, Intel Xeon).", "HSE06 single point, 4 runs (167 atoms): 435 to 449 s each on 16 vCPUs (AMD EPYC)."]}